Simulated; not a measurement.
{"material": "amorphous Zn₅₀Al₃₄Ga₁₆ oxide", "family": "amorphous oxide semiconductors", "design": {"base": "Zn", "second": "Ga", "second_percent": 16, "third": "Al", "third_percent": 34, "fourth": null, "fourth_percent": 0}, "nominal_atomic_percent": {"Al": 15.11, "Ga": 7.11, "O": 55.56, "Zn": 22.22}, "method": "One cell of this glass, which learned potentials quenched from the melt and DFT then relaxed. One cell's values scatter about the glass's. Springs kept the hot anions from pairing. So fast a quench leaves more disorder than a real glass has, and the composition may really crystallise or unmix. VASP then calculated the cells in r²SCAN+rVV10 at one k-point, without spin. A cell counts as relaxed if no force is over 0.15 eV/Å. A learned potential proposes how the ions follow a strain or a field, and directions in which it slides are pinned. That can leave one cell's modulus a fifth too high. The moduli are Voigt's averages, an upper bound. Neighbours are counted within 1.32 times the cation's usual distance to its three nearest anions, and their means are over the cations. The mean bond length averages each kind of bond's median. The formation energy is from the elements' crystals and molecules, whose runs had their own cutoff and k-meshes, with no correction. The electrons' responses are plain r²SCAN's. The spectrum is of independent electrons on a finer mesh, with the empty bands raised by HSE06's shift. Tauc's line is fitted where α is 30,000 to 200,000 per cm, and no gap is given where it ends well below the cells' lowest transitions. The index is at 633 nm, from ε∞ in a finite field, with that spectrum's dispersion.", "check_against_measurements": {"summary": "Against measurements on dense films and bulk glasses of oxides and oxynitrides, this method's mean error, and its root-mean-square error in a change, were: density 1% low and 5% (45 cases); Young's modulus 18% low and 21% (29 cases); index 1% high and 3% (34 cases); dielectric constant κ 3% low and 37% (76 cases); Tauc gap 13% low and 23% (31 cases, and 1 with no value). Over amorphous materials of all sorts, they were 1% high and 2% for 50 bond lengths, and 1% high and 13% for 53 coordination numbers. No formation energy or thermal conductivity was compared.", "properties": {"density": {"bar": "met", "least_change_taken_as_resolved": "12%"}, "Young's modulus": {"bar": "missed, with an error in a change of 21% (23% among films), against a bar of 11% and 64% for predicting no change", "least_change_taken_as_resolved": "26%"}, "refractive index": {"bar": "missed, with an error in a change of 4.1% among films, against a bar of 3.5% and 19% for predicting no change", "least_change_taken_as_resolved": "7%"}, "dielectric constant κ": {"bar": "missed, with an error in a change of 37% (45% among films), against a bar of 15% and 90% for predicting no change", "least_change_taken_as_resolved": "57%"}, "mean bond length": {"bar": "missed, with an error in a change of 2.7% among films, against a bar of 2% and 22% for predicting no change", "least_change_taken_as_resolved": "4%"}, "mean coordination number": {"bar": "missed, with an error in a change of 13% (15% among films), against a bar of 10% and 69% for predicting no change", "least_change_taken_as_resolved": "17%"}}}, "atoms_in_the_cell": {"Al": 15, "Ga": 7, "O": 55, "Zn": 22}, "density_g_per_cm3": 4.542, "youngs_modulus_gpa": 115.409, "mean_coordination": 4.25, "mean_bond_length_angstrom": 1.897, "formation_energy_ev_per_atom": -2.265, "static_dielectric_constant": 9.695, "refractive_index": 1.832, "bulk_modulus_gpa": 105.929, "shear_modulus_gpa": 43.768, "electronic_dielectric_constant": 3.264, "hse06_gap_between_levels_at_gamma_ev": 3.521, "failures": [], "structure_from_the_learned_potential": {"cubic_cell_side_angstrom": 10.574, "positions_angstrom": {"Al": [[7.692, 8.457, 1.923], [0.593, 9.545, 4.697], [9.478, 4.321, 9.058], [9.013, 0.256, 7.017], [9.806, 7.349, 8.788], [8.784, 5.479, 2.591], [5.123, 1.357, 1.707], [1.774, 8.633, 10.494], [3.304, 8.484, 5.763], [7.604, 3.156, 6.942], [2.946, 5.776, 4.762], [5.765, 4.706, 5.031], [5.943, 5.975, 1.943], [9.738, 0.142, 2.226], [5.688, 10.387, 6.632]], "Ga": [[7.656, 6.336, 7.122], [3.029, 7.077, 2.461], [10.202, 6.504, 5.437], [4.449, 5.719, 7.494], [10.362, 10.558, 9.707], [9.42, 2.666, 1.441], [4.29, 8.573, 8.677]], "O": [[5.607, 9.776, 8.309], [8.114, 3.897, 2.153], [9.894, 5.872, 9.715], [3.339, 7.493, 4.209], [0.354, 7.839, 4.323], [0.064, 7.0, 7.242], [0.059, 8.645, 9.682], [4.695, 1.226, 6.233], [5.627, 2.043, 3.228], [6.509, 2.558, 8.189], [9.699, 0.932, 0.635], [9.48, 5.268, 4.195], [8.401, 7.136, 5.681], [6.014, 5.672, 6.549], [2.75, 2.047, 3.348], [6.422, 1.642, 0.568], [2.922, 1.63, 8.435], [3.561, 9.239, 10.227], [1.446, 10.425, 0.229], [4.606, 7.131, 1.519], [2.135, 6.983, 9.765], [2.475, 4.475, 0.238], [7.388, 10.35, 6.338], [8.686, 3.237, 10.228], [1.811, 8.12, 1.633], [8.912, 2.023, 6.8], [2.891, 8.918, 7.551], [4.014, 4.338, 5.195], [7.066, 9.045, 3.442], [3.566, 4.152, 7.873], [1.321, 5.209, 5.311], [8.912, 1.484, 2.992], [6.919, 3.426, 5.347], [8.076, 7.533, 8.467], [9.334, 9.041, 1.959], [0.669, 0.026, 3.204], [8.384, 4.645, 7.649], [2.595, 5.34, 2.968], [4.816, 6.814, 8.916], [1.427, 2.133, 5.855], [5.86, 5.489, 3.557], [0.261, 0.434, 7.94], [6.816, 8.976, 0.509], [4.946, 9.134, 5.62], [3.233, 6.67, 6.451], [9.777, 9.988, 5.625], [8.536, 0.0, 8.84], [7.621, 6.674, 1.938], [10.375, 5.898, 1.838], [0.462, 3.642, 8.605], [4.435, 10.284, 2.279], [0.495, 3.091, 2.287], [5.579, 4.907, 0.614], [3.6, 1.788, 0.887], [2.167, 9.808, 5.366]], "Zn": [[0.925, 5.686, 0.215], [7.249, 9.124, 9.209], [3.077, 0.624, 10.011], [2.337, 3.756, 6.297], [2.274, 3.355, 9.25], [4.982, 8.98, 0.925], [3.956, 5.781, 10.424], [4.225, 2.067, 4.574], [0.894, 1.97, 3.983], [4.653, 2.373, 7.824], [2.625, 3.364, 1.853], [7.488, 1.489, 9.548], [5.285, 9.499, 3.802], [0.153, 2.344, 7.282], [7.442, 2.506, 3.672], [8.082, 8.967, 5.104], [2.431, 0.42, 2.138], [0.658, 4.754, 3.375], [6.84, 3.554, 0.531], [2.103, 0.376, 7.015], [0.079, 7.722, 2.415], [1.848, 7.161, 7.842]]}}, "structure_relaxed_by_dft": {"cubic_cell_side_angstrom": 10.549, "positions_angstrom": {"Al": [[7.671, 8.436, 1.913], [0.6, 9.514, 4.682], [9.454, 4.321, 9.033], [9.001, 0.248, 6.998], [9.772, 7.334, 8.783], [8.752, 5.455, 2.593], [5.115, 1.358, 1.699], [1.776, 8.617, 10.478], [3.298, 8.463, 5.752], [7.586, 3.142, 6.922], [2.938, 5.762, 4.752], [5.748, 4.693, 5.009], [5.932, 5.958, 1.918], [9.707, 0.141, 2.227], [5.677, 10.381, 6.621]], "Ga": [[7.639, 6.324, 7.096], [3.03, 7.056, 2.448], [10.179, 6.47, 5.434], [4.441, 5.709, 7.471], [10.342, 10.531, 9.686], [9.397, 2.664, 1.43], [4.284, 8.563, 8.649]], "O": [[5.587, 9.796, 8.306], [8.081, 3.885, 2.139], [9.857, 5.861, 9.713], [3.348, 7.475, 4.2], [0.375, 7.805, 4.321], [0.055, 6.969, 7.245], [0.071, 8.618, 9.667], [4.673, 1.229, 6.216], [5.608, 2.061, 3.213], [6.491, 2.552, 8.173], [9.673, 0.927, 0.636], [9.436, 5.228, 4.199], [8.382, 7.135, 5.656], [5.999, 5.67, 6.512], [2.734, 2.032, 3.335], [6.428, 1.618, 0.571], [2.908, 1.628, 8.411], [3.551, 9.217, 10.204], [1.452, 10.41, 0.241], [4.608, 7.116, 1.507], [2.147, 6.964, 9.76], [2.468, 4.468, 0.25], [7.373, 10.333, 6.321], [8.667, 3.221, 10.188], [1.809, 8.114, 1.639], [8.892, 2.014, 6.782], [2.871, 8.903, 7.532], [4.001, 4.33, 5.193], [7.032, 9.027, 3.422], [3.551, 4.152, 7.877], [1.315, 5.193, 5.307], [8.903, 1.485, 3.008], [6.892, 3.412, 5.335], [8.049, 7.517, 8.45], [9.309, 9.016, 1.957], [0.664, 0.015, 3.194], [8.367, 4.63, 7.623], [2.593, 5.317, 2.965], [4.83, 6.812, 8.889], [1.42, 2.128, 5.838], [5.843, 5.466, 3.528], [0.267, 0.43, 7.914], [6.802, 8.963, 0.504], [4.946, 9.103, 5.633], [3.21, 6.66, 6.436], [9.763, 9.958, 5.61], [8.527, 10.541, 8.808], [7.604, 6.657, 1.931], [10.345, 5.871, 1.849], [0.47, 3.656, 8.581], [4.411, 10.272, 2.277], [0.499, 3.087, 2.276], [5.567, 4.899, 0.58], [3.609, 1.807, 0.864], [2.178, 9.787, 5.331]], "Zn": [[0.92, 5.668, 0.231], [7.227, 9.105, 9.184], [3.093, 0.618, 9.982], [2.325, 3.745, 6.307], [2.268, 3.338, 9.254], [4.973, 8.971, 0.926], [3.939, 5.775, 10.383], [4.204, 2.058, 4.558], [0.876, 1.952, 3.972], [4.635, 2.377, 7.817], [2.631, 3.358, 1.857], [7.475, 1.469, 9.52], [5.248, 9.47, 3.802], [0.153, 2.341, 7.271], [7.427, 2.507, 3.664], [8.053, 8.956, 5.078], [2.413, 0.411, 2.121], [0.654, 4.727, 3.386], [6.821, 3.541, 0.506], [2.107, 0.381, 6.983], [0.079, 7.693, 2.409], [1.839, 7.134, 7.838]]}}, "run_times": ["melt and quench on the learned potential PET-MAD-S 1.6 (with VASP's single points, to correct its pressure), 6 runs (99 atoms): 2,118 to 3,341 s each on 16 vCPUs (AMD EPYC, Intel Xeon).", "r²SCAN+rVV10 relaxation in VASP, 6 runs (99 atoms): 461 to 2,356 s each on 16 vCPUs (AMD EPYC, Intel Xeon).", "r²SCAN response to a field in VASP, 4 runs (99 atoms): 1,636 to 2,398 s each on 16 vCPUs (AMD EPYC).", "r²SCAN+rVV10 force constants in VASP, 4 runs (99 atoms): 1,288 to 1,341 s each on 16 vCPUs (AMD EPYC, Intel Xeon).", "r²SCAN+rVV10 elastic constants in VASP, with no result: 1,596 s on 16 vCPUs (Intel Xeon).", "HSE06 levels in VASP, 4 runs (99 atoms): 215 to 334 s each on 16 vCPUs (AMD EPYC, Intel Xeon).", "r²SCAN optical spectrum in VASP, 4 runs (99 atoms): 1,592 to 1,666 s each on 16 vCPUs (AMD EPYC).", "r²SCAN+rVV10 elastic constants in VASP, 5 runs (99 atoms): 1,778 to 2,843 s each on 16 vCPUs (AMD EPYC, Intel Xeon)."]}